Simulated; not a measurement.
{"formula": "K17Fe5O16", "space_group": "Cm", "property": "magnetic ground state among collinear orders", "method": {"name": "r²SCAN+U (U = 2.5 eV on Fe)", "program": "dft", "known_error": "On oxides and halides with a U in our tests, it told rightly whether a magnet has a net moment or is an antiferromagnet in 158 of 184, missed measured ordered moments by 0.3 μB on average, and gave an order to 10 of 11 that really have none. Its competing phases and elements may have used any of our builds. Put on one zero, their energies agreed within 0.13 meV per atom in nine of ten, but about one magnetic run in fifty ended in another state."}, "notes": ["The moments are spins alone, and a site's is that within a sphere whose radius is about 0.4 of its atom's shortest bond.", "A label such as Fe1 counts that element's sites, in the structure's order.", "In our tests on oxides, the gap in r²SCAN with a U missed measured ones by 0.5 eV on average, and was about as often too wide as too narrow."], "caution": "Some of these results are doubtful; see the notes after them.", "structure": {"cell": {"a": 6.699, "b": 35.842, "c": 6.687, "beta": 119.23}, "sites": [["K", "2a", 0, 0, 0], ["K", "4b", -0.0013, 0.1683, 0.0214], ["K", "4b", 0.0394, 0.4533, 0.4156], ["K", "4b", 0.041, 0.3607, 0.4316], ["K", "4b", 0.0556, 0.2666, 0.4256], ["K", "4b", 0.4405, 0.2256, 0.873], ["K", "4b", 0.4521, 0.1376, 0.8875], ["K", "4b", 0.4548, 0.0459, 0.8734], ["K", "4b", 0.4949, 0.4158, 0.2922], ["Fe", "2a", 0.9972, 0, 0.4901], ["Fe", "4b", 0.4966, 0.4107, 0.8029], ["Fe", "4b", 0.4959, 0.3212, 0.4993], ["O", "2a", 0.2669, 0, 0.4728], ["O", "2a", 0.73, 0, 0.206], ["O", "4b", -0.0008, 0.1286, 0.6126], ["O", "4b", 0.2262, 0.3151, 0.2172], ["O", "4b", 0.2282, 0.4074, 0.8219], ["O", "4b", 0.2629, 0.0926, 0.0876], ["O", "4b", 0.2644, 0.1866, 0.4796], ["O", "4b", 0.497, 0.457, 0.6585], ["O", "4b", 0.4959, 0.2869, 0.7132]], "relaxed_in": "r²SCAN+U (U = 2.5 eV on Fe)", "starting_structure": "a calculated one from the Materials Project"}, "values": {"magnetic_order": "ferrimagnetic", "kind_of_order_is_decided_in_this_method": false, "net_moment_μB_per_formula_unit": 5.0, "magnetisation_T": 0.083, "site_moments_μB": {"Fe1": 3.66, "Fe2": -3.66, "Fe3": 3.69, "O1": 0.2, "O2": 0.2, "O3": -0.04, "O4": 0.19, "O5": -0.2, "O6": -0.19, "O7": 0.19, "O9": 0.19}, "list_of_orders": [{"order": "spins opposed in all of the Fe2–Fe3 pairs at 3.83 Å, all of the Fe1–Fe2 pairs at 3.86 Å, all at 5.61 Å and half of the Fe3–Fe3 pairs at 6.10 Å", "energy_meV_per_magnetic_atom": -114}, {"order": "spins opposed in all of the Fe2–Fe3 pairs at 3.83 Å, all of the Fe1–Fe2 pairs at 3.86 Å, none at 5.61 Å and none of the Fe3–Fe3 pairs at 6.10 Å", "energy_meV_per_magnetic_atom": -114}, {"order": "spins opposed in all of the Fe2–Fe3 pairs at 3.83 Å, all of the Fe1–Fe2 pairs at 3.86 Å, none at 5.61 Å and half of the Fe3–Fe3 pairs at 6.10 Å", "energy_meV_per_magnetic_atom": -114}, {"order": "the ground state's order (spins opposed in all of the Fe2–Fe3 pairs at 3.83 Å, all of the Fe1–Fe2 pairs at 3.86 Å, all at 5.61 Å and none of the Fe3–Fe3 pairs at 6.10 Å)", "energy_meV_per_magnetic_atom": -114}, {"order": "parallel spins", "energy_meV_per_magnetic_atom": 0}]}, "ground_state": {"method": "r²SCAN+U", "program": "dft", "energy_above_hull_meV_per_atom": 0}, "notes_on_the_results": {"notes": ["By their coarse meshes of k-points, the list's energies can be several meV off.", "The magnetic order is undecided, since the lowest states are too close to rank with confidence. One of them has opposed spins and no net moment, and the values are for another. Spins are opposed in all of the Fe2–Fe3 pairs at 3.80 Å and in all of the Fe1–Fe2 pairs at 3.82 Å. The pairs that O bridges at over 140° are Fe–O–Fe at 3.80 Å (160°) and 3.82 Å (174°), all opposed.", "No state is clearly lower than this one, of those found from 31 collinear starts. The list's distances and energies, per Fe, are from rougher runs with fewer k-points, on the structure relaxed from parallel spins. With the two compared states relaxed and with the full k-points, this state lies 118 meV per Fe below parallel spins. The list leaves out further states, from −114 up."]}}